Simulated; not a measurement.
{"fragment": "CH4", "formula": "CH4", "face": "TiSi(210)", "about": "Part of a network of reactions for the thermal atomic layer deposition of TiSi on itself. The slab was cut from the crystal at rev-vdW-DF2's lattice (a = 6.520, b = 3.632, c = 4.994 Å), and is 8.2 Å thick, with its lowest 56% of atoms held and Si outermost. In rev-vdW-DF2 it had the lowest surface energy of 38 endings of 9 low-index faces that aren't polar, each in its smallest cell, at chemical potentials midway between those of the film's equilibria with its two neighbouring solids. In rev-vdW-DF2's tests of this slab with Cl, CO and an adatom, a finer k-mesh than the energies' moved an energy of adsorption by up to 0.005 eV (0.3%), a wider cell (where the site was the same) by 0.006 eV (0.4%), and more held layers by 0.03 eV (1.6%), where the percentages are of those energies' mean size.", "method": "Plane-wave PAW DFT. rev-vdW-DF2 made the structures and vibrations, from starts that learned potentials proposed, and r²SCAN+rVV10, optB88-vdW and RPBE are single points on those structures. optB88-vdW is close kin to rev-vdW-DF2, so their agreement shows little, and RPBE has no dispersion, so it binds large fragments too weakly. A star marks what is adsorbed. Each fragment is alone in its cell on a clean face, where a film that grows is crowded and rough. Energies are electronic, with no zero-point energy unless they say so. The slab is Ti32Si32, with its lowest 36 atoms held, in a cell of 0.97 nm² by 25 Å, with a dipole correction. Its k-mesh is 2×2 shifted for structures and 3×3 shifted for energies, which are extrapolated from a Gaussian smearing of 0.2 eV. Each energy had a search for lower electronic states. rev-vdW-DF2's also tested for a magnet, and the other methods have spin only where it found one. Free molecules and solids were relaxed in rev-vdW-DF2 too, in cells and meshes of their own, and each method has one cutoff for them and the slab. Atoms count as bonded within 1.22 times the sum of their covalent radii plus 0.1 Å, and hollows of different stacking aren't told apart. Wavenumbers are with the slab held still, so by the reduced mass the stretch of a bond to one of its atoms is too low, by up to about half where that atom is much the lighter.", "search": "The learned potential PET-MAD relaxed 32 starts, which were made by docking it at random sites. It then tried 16 changes to the lowest. Another learned potential relaxed 96 more starts. DFT relaxed 5 of the proposed structures.", "known_errors": ["Against 9 binding energies of H, O and small molecules on Ru, Rh and Ir, derived from measurements, the mean absolute error was 0.33 eV (29% of the mean size) in rev-vdW-DF2, 0.49 (43%) in r²SCAN+rVV10, 0.33 (29%) in optB88-vdW and 0.29 (25%) in RPBE. In rev-vdW-DF2, all of them were too strong. RPBE's error is mostly that of NH₃ and two alkanes, which it binds too weakly or not at all. In rev-vdW-DF2, 7 differences between them of over 0.2 eV (0.61 on average) were 25% off, and 100% had the right sign. So rev-vdW-DF2 missed our pass mark (0.2 eV and 25%, with differences under 50% off and 85% right in sign). Trends between faces are barely tested. No measured case had a halogen, a precursor or a large ligand, or was on Mo or a compound.", "A random 75 early fragments were searched again, about three times as hard and from another seed. In rev-vdW-DF2 that found a state over 0.1 eV lower (3% of a mean formation energy) in 6 of them, by at most 0.8 eV. The larger ones among them had had about 50 to 65 starts on PET-MAD, where later ones have 112."], "adsorption_energy_eV": {"reaction": "CH4(g) → CH4*", "rev-vdW-DF2": -0.25, "r²SCAN+rVV10": -0.29, "optB88-vdW": -0.27, "RPBE": 0.12, "range": "0.41 eV, 176% of their mean size (0.04 eV without RPBE)", "signs": "differ, but only by RPBE's"}, "desorption": {"about": "Whole, by detailed balance with an ideal gas, assuming that every collision sticks with no barrier, on 15 sites a nm². It may react sooner. The adsorbate's atoms vibrate harmonically on a rigid slab, with imaginary modes and those under 50 cm⁻¹ raised to that, which understates the entropy of what is loosely bound.", "°C": [200, 300, 400], "rev-vdW-DF2_zero_point_change_on_adsorbing_eV": 0.03, "free_energy_of_adsorption_at_10_Pa_eV": {"rev-vdW-DF2": [0.72, 0.91, 1.09], "r²SCAN+rVV10": [0.68, 0.87, 1.05], "optB88-vdW": [0.7, 0.89, 1.07]}, "log10_rate_constant_per_s": {"rev-vdW-DF2": [12.0, 12.2, 12.4], "r²SCAN+rVV10": [11.5, 11.9, 12.1], "optB88-vdW": [11.7, 12.1, 12.3], "range": [0.5, 0.3, 0.3]}, "unbound_at_this_structure_or_too_weakly_bound_for_a_rate_in": ["RPBE"]}, "in_rev-vdW-DF2": {"bonded": "no bond to the slab", "bonds_to_the_slab_Å": "none, and the nearest contact is 2.35 Å", "own_bonds_Å": {"C1–H2": 1.1, "C1–H3": 1.1, "C1–H4": 1.11, "C1–H5": 1.1}, "bader_charge_e": -0.04, "bader_charges_e": {"C1": -0.05, "H2": 0.03, "H3": 0.03, "H4": -0.03, "H5": -0.01}, "work_function_eV": {"clean": 4.59, "with_it": 4.24}, "largest_move_of_a_slab_atom_Å": 0.09, "wavenumbers_cm-1": "67 93 125 136 227 275 1200 1300 1320 1461 1514 2848 2941 3020 3074", "structure_Å": "C1 0.00 0.00 2.49; H2 0.64 0.63 3.13; H3 -0.75 -0.54 3.08; H4 -0.54 0.67 1.79; H5 0.64 -0.74 1.98"}, "run_times": ["a search for a fragment's poses with the learned potential PET-MAD (69 atoms): 186 s on 16 vCPUs (Intel Xeon).", "relaxations with a learned potential, and not DFT (69 atoms): 10 s on one shared H100.", "rev-vdW-DF2 relaxation of a slab, 6 runs (64 to 69 atoms): 43 to 173 s each on 16 vCPUs (AMD EPYC, Intel Xeon).", "rev-vdW-DF2 single point on a slab, with a search for lower electronic states, 3 runs (64 to 69 atoms): 60 to 227 s each on 16 vCPUs (AMD EPYC, Intel Xeon).", "r²SCAN+rVV10 single point on a slab, with a search for lower electronic states, 2 runs (64 to 69 atoms): 82 to 346 s each on 16 vCPUs (AMD EPYC, Intel Xeon).", "optB88-vdW single point on a slab, with a search for lower electronic states, 2 runs (64 to 69 atoms): 72 to 105 s each on 16 vCPUs (Intel Xeon).", "RPBE single point on a slab, with a search for lower electronic states, 2 runs (64 to 69 atoms): 32 to 86 s each on 16 vCPUs (Intel Xeon).", "rev-vdW-DF2 force constants of an adsorbate by finite differences in the DFT code (69 atoms): 827 s on 16 vCPUs (Intel Xeon)."]}